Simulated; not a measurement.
{"formula": "Ba2Zn3Ga", "space_group": "Cm", "property": "plasma frequency and Fermi velocity", "method": {"name": "r²SCAN", "program": "The DFT code and BoltzTraP2 26.3.1", "known_error": "In our tests on 28 metals, its plasma frequencies missed the measured ones by 13% in the median and were mostly too high, most of all in the magnets Fe and FeSn, at 1.7 and 2.6 times the measured."}, "notes": ["BoltzTraP2 interpolated the bands from 328 irreducible k-points. The sums over the Fermi surface are at 300 K, without spin–orbit coupling. The plasma frequency is Drude's, unscreened. All electrons are taken to have one mean free path λ, which isn't calculated. Correlations that make electrons heavier are left out."], "values": {"plasma_frequency_eV": 2.42, "rms_fermi_velocity_1e5_m_per_s": 3.86, "resistivity_times_mean_free_path_1e-16_ohm_m2": 35.2, "lowest_plasma_frequency_eV": 1.81, "highest_plasma_frequency_eV": 3.06, "resistivity_times_mean_free_path_along_best_axis_1e-16_ohm_m2": 23.9, "resistivity_times_mean_free_path_along_worst_axis_1e-16_ohm_m2": 57.2}, "structure": {"cell": {"a": 12.418, "b": 4.44, "c": 7.748, "beta": 127.73}, "sites": [["Ba", "2a", 0, 0, 0], ["Ba", "2a", 0.1132, 0, 0.6119], ["Zn", "2a", 0.358, 0, 0.1941], ["Zn", "2a", 0.3654, 0, 0.5351], ["Zn", "2a", 0.7504, 0, 0.4053], ["Ga", "2a", 0.7433, 0, 0.0679]], "relaxed_in": "r²SCAN", "starting_structure": "a calculated one from the Alexandria database"}, "ground_state": {"method": "r²SCAN", "program": "dft", "energy_above_hull_meV_per_atom": 22, "magnetic_order": "none"}, "notes_on_the_results": {"notes": ["The plasma frequency is 3.06 eV along b, 2.22 at 5° from the normal to the bc plane and 1.81 at 5° from c, with a root mean square of 2.42. On their own k-mesh, these sums have 0.42 states per eV and atom at the Fermi level.", "The resistivity times λ is 23.9 × 10⁻¹⁶ Ω m² along b, 38.7 normal to the bc plane and 57.2 along c, with a harmonic mean of 35.2."]}, "run_times": {"this_property": ["r²SCAN single point with band energies (6 atoms, 288 k-points, bands at 119 k-points): 46 s on 4 vCPUs (AMD EPYC).", "r²SCAN single point with band energies, 2 runs (6 atoms, 288 k-points): 10 s (bands at 328 k-points) and 17 s (bands at 320 k-points) on 16 vCPUs (AMD EPYC).", "BoltzTraP2, band interpolation and Boltzmann transport, 2 runs (6 atoms, 5 bands): 3 s (119 irreducible k-points) and 3 s (328 irreducible k-points) on 4 vCPUs (AMD EPYC).", "Together these used 11 vCPU-minutes."]}}